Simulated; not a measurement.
{"formula": "Rh2SbAs", "space_group": "Pmc2_1", "property": "relaxed structure and formation energy", "method": {"name": "r²SCAN", "program": "dft", "known_error": "On compounds other than oxides and halides in our tests, it missed measured formation enthalpies by 0.06 eV per atom and volumes by 1.6% on average. Its competing phases and elements may have used any of our builds. Put on one zero, their energies agreed within 0.13 meV per atom in nine of ten, but about one magnetic run in fifty ended in another state."}, "notes": ["A learned potential took the relaxation's first steps, and DFT finished it. No distortion of lower symmetry was looked for, except any that an order of spins or orbitals brings, so the crystal may be unstable against one.", "The values with spin–orbit coupling rest on a further run, with no atom moved. All the others leave it out.", "The hull is built from a list of measured and predicted phases of these elements, in the same method. Most of those were relaxed by a learned potential and then loosely by DFT, which in a few left the potential's cell as it was.", "In our tests the cohesive energies of 22 transition metals missed by 0.4 eV per atom on average, and a compound carries its elements' errors in proportion.", "The states at the Fermi level are averaged over about 0.1 eV.", "A label such as Rh1 counts that element's sites, in the structure's order.", "The formation energy is relative to fcc Rh, rhombohedral Sb and black As (not its usual form)."], "structure": {"cell": {"a": 3.715, "b": 6.42, "c": 5.806}, "sites": [["Rh", "2a", 0, 0.0427, 0], ["Rh", "2b", 0.5, 0.4202, 0.015], ["Sb", "2a", 0, 0.3389, 0.689], ["As", "2b", 0.5, 0.1466, 0.2879]], "relaxed_in": "r²SCAN", "before_relaxation": {"source": "a calculated one from the Open Quantum Materials Database", "space_group": "Pmc2_1", "cell": {"a": 3.708, "b": 6.463, "c": 5.847}, "sites": [["Rh", "2a", 0, 0.0457, 0], ["Rh", "2b", 0.5, 0.423, 0.0089], ["Sb", "2a", 0, 0.3366, 0.6847], ["As", "2b", 0.5, 0.1506, 0.2889]]}}, "values": {"formation_energy_eV_per_atom": -0.496, "energy_above_hull_meV_per_atom": 42, "cohesive_energy_eV_per_atom": 4.57, "band_gap_eV": 0.0, "states_at_fermi_level_per_eV_per_atom": 0.41, "unenhanced_sommerfeld_coefficient_mJ_per_K2_per_mol_of_atoms": 0.96, "density_g_per_cm3": 9.65, "volume_Å3_per_atom": 17.31, "magnetic_order": "none", "formation_energy_with_spin_orbit_eV_per_atom": -0.49, "band_gap_with_spin_orbit_eV": 0.0, "states_at_fermi_level_with_spin_orbit_per_eV_per_atom": 0.4, "dimensions_of_bonding": 3, "is_polar": true, "nearest_neighbours_Å": {"Rh–As": 2.37, "Rh–Sb": 2.62}, "neighbours": {"Rh1": "4 As (2 at 2.54 and 2 at 2.59 Å), 2 Sb at 2.62 and 2.68 Å and 4 Rh (2 at 2.95 and 2 at 3.05 Å)", "Rh2": "2 As at 2.37 and 3.08 Å, 4 Sb (2 at 2.62 and 2 at 2.70 Å) and 4 Rh (2 at 3.05 and 2 at 3.08 Å)", "Sb": "6 Rh (3 at 2.62, 1 at 2.68 and 2 at 2.70 Å) and 2 As at 3.22 Å [2 more As at 3.67 Å]", "As": "6 Rh (5 at 2.37 to 2.59 and 1 at 3.08 Å) and 2 Sb at 3.22 Å"}, "shortest_distances_of_other_pairs_Å": {"Sb–Sb": 3.56}, "lowest_mixture_of_other_formulas": [{"formula": "Rh2As", "space_group": "Fm-3m", "share_of_atoms": 0.375, "formation_energy_eV_per_atom": -0.525, "structure_is_from": "the Materials Project"}, {"formula": "RhSbAs", "space_group": "P2_1/c", "share_of_atoms": 0.375, "formation_energy_eV_per_atom": -0.56, "structure_is_from": "the Materials Project"}, {"formula": "RhSb", "space_group": "Pnma", "share_of_atoms": 0.25, "formation_energy_eV_per_atom": -0.524, "structure_is_from": "the Materials Project"}], "energy_above_that_mixture_meV_per_atom": 42}, "notes_on_the_results": {"notes": ["Through its 4 As, Rh1 shares edges with 4 Rh, and corners with 12 Rh (Rh–As–Rh 76 to 136°). Through its 2 As, Rh2 shares corners with 10 Rh (Rh–As–Rh 67 to 133°). That count leaves out Sb.", "Another structure of this formula, one from Alexandria in space group P2_1/c, lies 11 meV per atom below the crystal. That structure has a formation energy of −0.506 eV per atom and 17.1 Å³ per atom, and is listed with 16 atoms in its primitive cell. On its own mesh of k-points, that structure's gap is zero in r²SCAN.", "No lower state came from starting with parallel spins."]}, "run_times": {"relaxation_and_ground_state": ["The learned potential PET-MAD, first guess at the structure, which DFT may not use (8 atoms): 13 s on 4 vCPUs (AMD EPYC).", "r²SCAN single point, 5 runs (8 atoms): from 12 s (60 k-points, spin-polarised) to 52 s (616 k-points) on 4 vCPUs (Intel Xeon), summing to 2.4 min.", "r²SCAN relaxation (8 atoms, 280 k-points, 7 steps): 7 s on 16 vCPUs (AMD EPYC).", "r²SCAN single point with band energies (8 atoms, 320 k-points, bands at 282 k-points): 16 s on 16 vCPUs (Intel Xeon).", "r²SCAN single point with density of states (8 atoms, 160 k-points, 1,280-point k-mesh for the density of states): 14 s on 16 vCPUs (Intel Xeon).", "r²SCAN+SOC single point with density of states (8 atoms, 160 k-points, 1,280-point k-mesh for the density of states): 19 s on 16 vCPUs (AMD EPYC).", "Together these used 25 vCPU-minutes."]}}